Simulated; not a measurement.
{"formula": "Na6MnTe4", "space_group": "P6_3mc", "property": "phonon spectrum", "method": {"name": "harmonic phonons by finite displacements in r²SCAN+rVV10", "program": "The DFT code for the forces and phonopy 4.13 for the interpolation, with our own scripts for the force constants and sums", "known_error": "In our tests of r²SCAN on magnetic insulators, mostly with a U, the highest optical frequency at Γ, without any longitudinal shift, was typically 1% from the measured one and at worst 35% (17 crystals), and the entropy, which lacks the spins' part, up to 22% too low (4)."}, "notes": ["The force constants are from frozen waves at 6 distinct wavevectors, on a superlattice that is at least 15 Å across.", "Its magnetic state has less symmetry than its space group, as has any distortion that comes with it, which can split modes, and where it makes two kinds of one named point, the softer is listed.", "The LO–TO splitting is from Born charges and ε∞ found by perturbation theory with PBEsol+U, on the crystal as relaxed in PBEsol+U, with a U of 3.9 eV on Mn, so the longitudinal modes and the highest frequency are less sure than the rest.", "The optical frequencies at Γ are without the shift of the longitudinal modes.", "The sums over the modes are given whether or not the crystal survives to each temperature, and leave out anharmonicity, thermal expansion and the spins' part.", "An instability between the calculated wavevectors could be missed, as could a weak one to a uniform strain.", "The Debye temperature is that of a Debye spectrum with the same mean frequency, and can lie far from the usual one, which rests on the sound waves.", "The dispersion's lines are in the reciprocal axes of the conventional cell, and run from Γ up to the wave that doubles the primitive cell. A point with * is interpolated, which is least sure for the lowest branches, and can make a real mode imaginary. At ζ = 0 the longitudinal modes have their shift for that direction. The moments make some equivalent directions unlike. Each line is only one of those, and its indices don't say which.", "The values leave out spin–orbit coupling.", "The remaining notes are on the crystal's structure and ground state.", "Without a U, the gap in r²SCAN+rVV10 of a compound with moments on an open d shell can be several times too narrow.", "With spin–orbit coupling a gap in r²SCAN+rVV10 is usually too narrow, so it needn't be nearer the real one than the gap without.", "r²SCAN+rVV10 can choose the wrong magnetic order, or give one to a crystal that really has none."], "caution": "The crystal's structure or ground state is in some doubt; see the notes after the results.", "structure": {"cell": {"a": 9.999, "c": 7.62}, "sites": [["Na", "6c", 0.1498, 0.8502, 0], ["Na", "6c", 0.4738, 0.5262, 0.3271], ["Mn", "2b", "1/3", "2/3", 0.7056], ["Te", "2b", "1/3", "2/3", 0.0644], ["Te", "6c", 0.1842, 0.8158, 0.5964]], "relaxed_in": "r²SCAN+rVV10", "starting_structure": "a measured one from the Crystallography Open Database"}, "values": {"has_imaginary_modes": false, "highest_frequency_cm-1": 219, "optical_frequencies_at_gamma_cm-1": [38, 38, 44, 51, 51, 51, 52, 52, 60, 60, 62, 68, 68, 72, 80, 82, 82, 84, 84, 99, 99, 103, 103, 106, 108, 109, 110, 110, 111, 113, 115, 115, 121, 121, 122, 122, 130, 130, 131, 131, 132, 133, 137, 137, 148, 148, 153, 153, 155, 163, 177, 185, 193, 193, 197, 199, 200, 200, 200, 201, 201, 212, 212], "highest_longitudinal_frequency_at_gamma_cm-1": 219, "frequencies_at_zone_boundary_cm-1": {"M": [24, 25, 29, 34, 51, 51, 52, 54, 54, 57, 59, 62, 65, 66, 66, 69, 72, 73, 75, 77, 81, 82, 98, 99, 99, 101, 102, 108, 110, 110, 111, 112, 114, 116, 116, 116, 120, 124, 125, 129, 130, 133, 133, 135, 137, 141, 145, 149, 150, 151, 153, 154, 165, 171, 185, 190, 196, 196, 196, 198, 198, 204, 206, 208, 212, 217], "A": [26, 26, 26, 26, 42, 42, 42, 42, 46, 46, 54, 54, 59, 59, 59, 59, 66, 66, 84, 84, 84, 84, 104, 104, 104, 104, 109, 109, 110, 110, 114, 114, 116, 116, 116, 116, 124, 124, 124, 124, 133, 133, 136, 136, 136, 136, 150, 150, 150, 150, 157, 157, 176, 176, 196, 196, 198, 198, 199, 199, 199, 199, 206, 206, 206, 206], "L": [29, 29, 34, 34, 36, 36, 40, 40, 51, 51, 57, 57, 65, 65, 69, 69, 71, 71, 79, 79, 81, 81, 103, 103, 104, 104, 108, 108, 110, 110, 111, 111, 115, 115, 116, 116, 124, 124, 126, 126, 130, 130, 136, 136, 137, 137, 149, 149, 149, 149, 155, 155, 165, 165, 190, 190, 197, 197, 199, 199, 205, 205, 207, 207, 212, 212]}, "dispersion_cm-1": {"(ζ, 0, 0)": {"ζ = 0": [0, 0, 0, 38, 38, 44, 51, 51, 51, 52, 52, 60, 60, 62, 68, 68, 72, 80, 82, 82, 84, 84, 99, 99, 103, 104, 106, 108, 109, 110, 110, 111, 113, 115, 121, 121, 122, 122, 126, 130, 131, 131, 132, 133, 136, 137, 137, 148, 153, 153, 155, 161, 163, 177, 185, 193, 193, 197, 199, 200, 200, 200, 201, 210, 212, 219], "ζ = 1/4*": [14, 14, 30, 35, 42, 47, 48, 52, 52, 53, 57, 60, 63, 65, 69, 69, 72, 78, 79, 80, 83, 83, 98, 99, 101, 102, 106, 106, 109, 110, 112, 112, 114, 115, 117, 119, 121, 122, 128, 128, 130, 131, 132, 134, 137, 138, 143, 147, 152, 152, 154, 159, 162, 174, 185, 194, 194, 197, 197, 197, 200, 202, 204, 210, 211, 218], "ζ = 1/2": [24, 25, 29, 34, 51, 51, 52, 54, 54, 57, 59, 62, 65, 66, 66, 69, 72, 73, 75, 77, 81, 82, 98, 99, 99, 101, 102, 108, 110, 110, 111, 112, 114, 116, 116, 116, 120, 124, 125, 129, 130, 133, 133, 135, 137, 141, 145, 149, 150, 151, 153, 154, 165, 171, 185, 190, 196, 196, 196, 198, 198, 204, 206, 208, 212, 217]}, "(ζ, ζ, 0)": {"ζ = 0": [0, 0, 0, 38, 38, 44, 51, 51, 51, 52, 52, 60, 60, 62, 68, 68, 72, 80, 82, 82, 84, 84, 99, 99, 103, 104, 106, 108, 109, 110, 110, 111, 113, 115, 121, 121, 122, 122, 126, 130, 131, 131, 132, 133, 136, 137, 137, 148, 153, 153, 155, 161, 163, 177, 185, 193, 193, 197, 199, 200, 200, 200, 201, 210, 212, 219], "ζ = 1/3*": [28, 28, 36, 41, 41, 45, 50, 55, 55, 58, 58, 65, 67, 67, 71, 71, 71, 73, 73, 76, 76, 83, 98, 98, 100, 101, 101, 109, 109, 109, 110, 111, 111, 112, 119, 119, 122, 122, 128, 128, 129, 133, 135, 135, 135, 142, 148, 148, 149, 150, 150, 157, 167, 167, 187, 187, 196, 197, 198, 198, 199, 205, 205, 211, 213, 213], "ζ = 1/2": [24, 25, 29, 34, 51, 51, 52, 54, 54, 57, 59, 62, 65, 66, 66, 69, 72, 73, 75, 77, 81, 82, 98, 99, 99, 101, 102, 108, 110, 110, 111, 112, 114, 116, 116, 116, 120, 124, 125, 129, 130, 133, 133, 135, 137, 141, 145, 149, 150, 151, 153, 154, 165, 171, 185, 190, 196, 196, 196, 198, 198, 204, 206, 208, 212, 217]}, "(0, 0, ζ)": {"ζ = 0": [0, 0, 0, 38, 38, 44, 51, 51, 51, 52, 52, 60, 60, 62, 68, 68, 72, 80, 82, 82, 84, 84, 99, 99, 103, 103, 106, 108, 109, 110, 110, 113, 115, 115, 118, 121, 121, 122, 126, 130, 130, 131, 131, 132, 137, 137, 146, 148, 148, 153, 153, 163, 168, 177, 193, 193, 197, 197, 199, 200, 200, 200, 201, 201, 212, 212], "ζ = 1/4*": [15, 15, 29, 39, 39, 44, 44, 46, 46, 48, 48, 55, 55, 60, 66, 66, 71, 72, 83, 83, 85, 85, 101, 101, 104, 104, 107, 108, 110, 112, 113, 113, 114, 115, 115, 118, 121, 121, 129, 129, 133, 133, 133, 133, 138, 138, 148, 148, 150, 152, 152, 160, 170, 180, 196, 196, 197, 197, 197, 198, 200, 200, 201, 201, 211, 211], "ζ = 1/2": [26, 26, 26, 26, 42, 42, 42, 42, 46, 46, 54, 54, 59, 59, 59, 59, 66, 66, 84, 84, 84, 84, 104, 104, 104, 104, 109, 109, 110, 110, 114, 114, 116, 116, 116, 116, 124, 124, 124, 124, 133, 133, 136, 136, 136, 136, 150, 150, 150, 150, 157, 157, 176, 176, 196, 196, 198, 198, 199, 199, 199, 199, 206, 206, 206, 206]}}, "density_of_states": {"bin_width_cm-1": 20, "percent_of_modes": [1, 7, 10, 12, 5, 20, 15, 9, 3, 10, 8]}, "mean_frequency_cm-1": 117, "mean_frequency_by_element_cm-1": {"Na": 134, "Mn": 159, "Te": 81}, "debye_temperature_of_the_mean_frequency_K": 225, "widest_gap_cm-1": 13, "branch_groups": [{"branches": 22, "range_cm-1": [0, 85], "kinetic_energy_percent": {"Te": 78, "Na": 16}}, {"branches": 44, "range_cm-1": [98, 219], "kinetic_energy_percent": {"Na": 74, "Te": 16, "Mn": 11}}], "zero_point_energy_meV_per_atom": 21.8, "vibrational_free_energy_meV_per_atom": {"50 K": 20, "100 K": 14, "200 K": -14, "298 K": -53, "600 K": -217, "1000 K": -494}, "vibrational_entropy_J_per_K_mol_atoms": {"50 K": 7.5, "100 K": 18.4, "200 K": 33.4, "298 K": 42.9, "600 K": 60.0, "1000 K": 72.7}, "isochoric_heat_capacity_J_per_K_mol_atoms": {"50 K": 11.6, "100 K": 19.4, "200 K": 23.3, "298 K": 24.2, "600 K": 24.7, "1000 K": 24.9}, "isochoric_specific_heat_at_298_K_J_per_g_K": 0.378, "mean_on_site_force_constant_N_per_m": {"Na": 27, "Mn": 94, "Te": 66}, "rms_displacement_along_one_axis_at_298_K_Å": {"Na": 0.188, "Mn": 0.138, "Te": 0.149}, "rms_displacement_along_one_axis_at_0_K_Å": {"Na": 0.08, "Mn": 0.052, "Te": 0.047}, "rms_displacement_by_axis_at_298_K_Å": {"Na": {"c": 0.201, "perpendicular to c": 0.181}, "Mn": {"c": 0.148, "perpendicular to c": 0.132}, "Te": {"c": 0.161, "perpendicular to c": 0.143}}}, "ground_state": {"method": "r²SCAN+rVV10", "program": "dft", "energy_above_hull_meV_per_atom": 6, "magnetic_order": "antiferromagnetic"}, "notes_on_the_results": {"notes": ["The zone's boundary is listed only where a wave doubles the cell. The softest mode there has 73% of its kinetic energy on Te, 17% on Na and 10% on Mn, and moves the atoms mostly perpendicular to c.", "The forces are those of its calculated antiferromagnetic order at 0 K.", "The remaining notes are on the crystal's structure and ground state.", "The ground state's band edges weren't searched for again with spin–orbit coupling, so its gap with that may be too wide."]}, "run_times": {"this_property": ["r²SCAN+rVV10 single point, 323 runs (spin-polarised): from 45 s (44 atoms, 24 k-points) to 3.6 min (88 atoms, 12 k-points) on 16 vCPUs, summing to 10 h.", "PBEsol+U single point, 2 runs (44 atoms, spin-polarised): 26 s (16 k-points) and 37 s (32 k-points) on 16 vCPUs (AMD EPYC).", "PBEsol+U relaxation (44 atoms, 16 k-points, spin-polarised, 4 steps): 32 s on 16 vCPUs (AMD EPYC).", "PBEsol+U single point with band energies, 2 runs (44 atoms, 32 k-points, spin-polarised): 49 s (bands at 5 k-points) and 4.0 min (bands at 49 k-points) on 16 vCPUs (AMD EPYC).", "PBEsol+U DFPT permittivity and Born charges with their ground state (44 atoms, 16 k-points, further k-points of its own for the field's response, spin-polarised): 7.1 min on 16 vCPUs (AMD EPYC).", "phonopy, phonon spectrum and thermal properties from given force constants (22 atoms): 6 s on 4 vCPUs (AMD EPYC).", "phonopy, phonon density of states from given force constants (22 atoms): 3 s on 4 vCPUs (AMD EPYC).", "phonopy, phonon dispersion from given force constants (22 atoms): 2 s on 4 vCPUs (AMD EPYC).", "Together these used 163 vCPU-hours."]}}